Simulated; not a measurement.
{"formula": "SrPdPt2O6", "space_group": "Cmmm", "property": "dielectric response", "method": {"name": "r²SCAN perturbation theory, at 0 K", "program": "dft", "known_error": "In our tests against measurements, in r²SCAN, electronic permittivities over 5, in transition metals' compounds, were typically 16% too high (12 crystals), and static ones under 20 in those compounds were 13% off (10, mostly measured at room temperature)."}, "notes": ["In our tests on crystals that have gaps under 1.5 eV and no Pb or Bi, the electronic permittivity was up to 40% off.", "The indices and the reflectance, at normal incidence, hold well below the gap and above the vibrations, and the polarisability is by Clausius and Mossotti's relation. A single permittivity is a mean over directions, and the single index and the reflectance follow from the mean electronic permittivity. The principal indices are listed lowest first, and the birefringence is their spread.", "Tensors have x along a and y in the plane of a and b, and a Born tensor is that of the atom at its site's listed position, with a row for each direction of the field. An element's sites are numbered in the structure's order.", "The listed frequencies are harmonic, at Γ and transverse, with each degenerate set given once. Stability away from Γ wasn't calculated.", "The values leave out spin–orbit coupling."], "caution": "Some of these results are doubtful; see the notes after them.", "structure": {"cell": {"a": 7.347, "b": 10.41, "c": 3.219}, "sites": [["Sr", "2a", 0, 0, 0], ["Pd", "2b", 0.5, 0, 0], ["Pt", "4f", 0.25, 0.25, 0.5], ["O", "4j", 0, 0.1731, 0.5], ["O", "8p", 0.202, 0.3676, 0]], "relaxed_in": "r²SCAN", "starting_structure": "a guess, made by putting other elements into another crystal's structure, and relaxing or resizing it with learned potentials"}, "values": {"static_permittivity": 13.9, "electronic_permittivity": 9.67, "ionic_permittivity": 4.27, "refractive_index": 3.11, "principal_refractive_indices": [3.05, 3.115, 3.164], "birefringence": 0.114, "reflectance_below_the_gap": 0.264, "electronic_polarisability_Å3_per_formula_unit": 21.8, "static_permittivity_tensor": [[14.2, 0, 0], [0, 12.2, 0], [0, 0, 15.3]], "electronic_permittivity_tensor": [[9.7, 0, 0], [0, 9.3, 0], [0, 0, 10.0]], "born_charges_e": [{"site": "Sr", "mean": 2.7, "tensor": [[2.34, 0, 0], [0, 3.51, 0], [0, 0, 2.25]]}, {"site": "Pd", "mean": 1.24, "tensor": [[1.96, 0, 0], [0, 2.69, 0], [0, 0, -0.94]]}, {"site": "Pt", "mean": 2.82, "tensor": [[2.35, 1.37, 0], [1.17, 1.08, 0], [0, 0, 5.04]]}, {"site": "O1", "mean": -1.82, "tensor": [[-3.25, 0, 0], [0, -1.2, 0], [0, 0, -1.02]]}, {"site": "O2", "mean": -1.48, "tensor": [[-0.62, 0.56, 0], [0.44, -1.49, 0], [0, 0, -2.34]]}], "infrared_active_frequencies_cm-1": [110, 112, 136, 150, 154, 222, 239, 246, 322, 460, 480, 550, 581, 611, 618, 635], "permittivity_that_each_adds": [0.33, 0.84, 0.39, 0.12, 0.5, 0.01, 0.02, 0.25, 0.3, 0.04, 0.01, 0.65, 0.04, 0.24, 0.54, 0.0], "other_optical_frequencies_cm-1": [113, 283, 343, 387, 492, 496, 525, 542, 597, 624, 674], "highest_polar_longitudinal_frequency_cm-1": 668}, "ground_state": {"method": "r²SCAN", "program": "dft", "energy_above_hull_meV_per_atom": 1, "magnetic_order": "none"}, "notes_on_the_results": {"notes": ["The k-mesh may be coarse for the vibrations. It wasn't refined further, since a small error in their forces would change the static permittivity by under 4%.", "The least direct gap is only 0.38 eV in r²SCAN, whose gaps are usually too narrow, so the electronic permittivity and the figures that grow with it may be too large. In our tests r²SCAN's ε∞ was 7% above measurement in GaAs, but 29% in Cu₂O, whose band edge has d states.", "Of the 4.27 that the ions add to the mean permittivity, 0.84 comes from the vibration at 112 cm⁻¹ (kinetic energy 52% Sr and 43% Pt), 0.65 from that at 550 cm⁻¹ (89% O) and 0.54 from that at 618 cm⁻¹ (91% O). The lowest vibration that adds 0.1 or more is at 110 cm⁻¹ (73% Sr and 12% Pd), and adds 0.33. The polar vibrations' mean frequency, weighted by what each adds and taken over inverse squares, is 167 cm⁻¹.", "The lowest optical vibration's kinetic energy is 73% Sr and 12% Pd, and the highest one's 100% O.", "The structure's symmetry forbids piezoelectricity.", "The remaining notes are on the crystal's structure and ground state.", "In r²SCAN, a gap as narrow as this crystal's is often half the real one, or less."]}, "run_times": {"this_property": ["r²SCAN DFPT Γ-point phonons, permittivity and Born charges with their ground state (10 atoms, 300 k-points, further k-points of its own for the field's response): 61 s on 16 vCPUs (AMD EPYC)."]}}